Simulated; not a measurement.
{"formula": "Pd9CuSb2", "space_group": "P4/mmm", "property": "electric field gradients and quadrupole couplings", "method": {"name": "r²SCAN", "program": "our DFT code", "known_error": "In our tests on 74 crystals, 83 quadrupole couplings of various elements lay typically 10% from the measured ones, and within 25% four times in five, though small ones can be far off."}, "notes": ["The gradients are for atoms at rest. Vzz is the tensor's principal value of largest size. A coupling is the size of eQVzz/h, for the isotope's tabulated quadrupole moment Q (Stone, IAEA, INDC(NDS)-0833, 2021). A site's number counts its element's sites in the structure's order.", "Spin–orbit coupling is left out, which can move the gradients at and beside Sb. In our tests it moved some heavy elements' by next to nothing, and Bi's in Bi₂Se₃ by over half."], "caution": "Some of these results are doubtful; see the notes after them.", "values": {"sites": {"Pd1": {"Vzz_1e21_V_per_m2": 0.4, "asymmetry": 0.0, "isotope": "105Pd", "quadrupole_coupling_size_MHz": 6.42, "highest_NQR_line_MHz": 1.92}, "Pd2": {"Vzz_1e21_V_per_m2": -8.59, "asymmetry": 0.18, "isotope": "105Pd", "quadrupole_coupling_size_MHz": 137, "highest_NQR_line_MHz": 40.8}, "Pd3": {"Vzz_1e21_V_per_m2": -9.11, "asymmetry": 0.0, "isotope": "105Pd", "quadrupole_coupling_size_MHz": 145, "highest_NQR_line_MHz": 43.6}, "Pd4": {"Vzz_1e21_V_per_m2": -4.81, "asymmetry": 0.12, "isotope": "105Pd", "quadrupole_coupling_size_MHz": 76.8, "highest_NQR_line_MHz": 23.0}, "Cu": {"Vzz_1e21_V_per_m2": -0.47, "asymmetry": 0.0, "Vzz_axis": "along c", "isotope": "63Cu", "quadrupole_coupling_size_MHz": 2.51, "highest_NQR_line_MHz": 1.25}, "Sb": {"Vzz_1e21_V_per_m2": -1.64, "asymmetry": 0.0, "isotope": "121Sb", "quadrupole_coupling_size_MHz": 21.5, "highest_NQR_line_MHz": 6.44}}}, "structure": {"cell": {"a": 3.982, "c": 11.759}, "sites": [["Pd", "1a", 0, 0, 0], ["Pd", "2e", 0, 0.5, 0.5], ["Pd", "2g", 0, 0, 0.3327], ["Pd", "4i", 0, 0.5, 0.1584], ["Cu", "1c", 0.5, 0.5, 0], ["Sb", "2h", 0.5, 0.5, 0.3198]], "relaxed_in": "r²SCAN", "starting_structure": "a calculated one from the Alexandria database"}, "ground_state": {"method": "r²SCAN", "program": "our DFT code", "energy_above_hull_meV_per_atom": 36, "magnetic_order": "none"}, "notes_on_the_results": {"notes": ["By Löwdin's projections, Cu's d orbitals hold 9.78 electrons, and dxy + dx²−y² − (dxz + dyz)/2 − dz² is −0.03, with z along the axis of Vzz. These counts move charge from anions to cations, so they compare only between sites with like neighbours, and to about 0.03 electron. A positive imbalance makes Vzz more positive, but uneven p orbitals, which aren't counted, often outweigh it.", "The gradient at Pd1, Pd2, Pd3 and Pd4 is what is left of large parts that cancel. In our repeats of gradients over 0.3 × 10²¹ V/m² that passed our other checks, our DFT code's and VASP's sizes differed by over a quarter at 3 of 36 sites of Pd and 12 of 55 of Pt.", "At Pd1, Pd2, Pd3, Pd4 and Sb, a coarser mesh of k-points may change the gradient by up to a quarter, or by 0.04 × 10²¹ V/m² where it is small."]}, "run_times": {"this_property": ["Our DFT code, r²SCAN single point with electric field gradients (12 atoms, 1,014 k-points): 14 s on 16 vCPUs (AMD EPYC).", "Our DFT code, r²SCAN single point with electric field gradients (12 atoms, 486 k-points): 27 s on 4 vCPUs (AMD EPYC).", "Our DFT code, r²SCAN single point (12 atoms, 486 k-points): 31 s on 4 vCPUs (AMD EPYC).", "Together these used 7.6 vCPU-minutes."]}}